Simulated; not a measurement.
{"formula": "NiCu2Al6", "space_group": "Immm", "property": "Bader charges", "method": {"name": "r²SCAN, with Bader's analysis of the density", "program": "our DFT code", "known_error": "In our tests on over 100 crystals, our DFT code's and VASP's mean charges of an element differed by 0.01 e in the median, and by about 0.3 e at most, in perchlorates, where our DFT code's match a calculation with all the electrons."}, "notes": ["A Bader charge is not an oxidation state: in a salt it's usually smaller, and in an alloy it also counts how the atoms share the space.", "Our own script averages the atoms' charges, and gives any maximum of the density on a bond between two like atoms of a non-metal or metalloid to those atoms.", "Electrons between the atoms, as in an electride, count as an atom's unless the density has a maximum there."], "values": {"mean_charges_e": {"Ni": -3.65, "Cu": -2.91, "Al": 1.58}, "mean_basin_volumes_Å3": {"Ni": 29.7, "Cu": 27.6, "Al": 9.1}}, "structure": {"cell": {"a": 4.034, "b": 5.711, "c": 12.096}, "sites": [["Ni", "2a", 0, 0, 0], ["Cu", "4i", 0, 0, 0.3332], ["Al", "4h", 0, 0.2584, 0.5], ["Al", "8l", 0, 0.246, 0.1632]], "relaxed_in": "r²SCAN", "starting_structure": "a calculated one from the Alexandria database"}, "ground_state": {"method": "r²SCAN", "program": "our DFT code", "energy_above_hull_meV_per_atom": 23, "magnetic_order": "none"}, "run_times": {"this_property": ["Our DFT code, r²SCAN single point with Bader charges (9 atoms, 576 k-points): 35 s on 4 vCPUs (AMD EPYC)."]}}